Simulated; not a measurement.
{"formula": "Ti3Sn", "space_group": "Pm-3n", "property": "optical response and colour of a metal", "method": {"name": "r²SCAN", "program": "dft", "known_error": "In our tests on 21 metals, its reflectance near 633 nm missed the measured one by 4 percentage points in the median, but by 19 to 28 in copper, TiN and AuAl₂, and in an earlier test by 38 in VN."}, "notes": ["The spectrum is that of independent particles, without local fields or spin–orbit coupling. The free electrons' damping isn't calculated, but taken as 0.1 eV. The transitions between bands are smeared by 0.1 eV, and their lifetimes, which would smooth peaks and dips, are left out.", "A reflectance is a flat surface's at normal incidence, and the colour is that of its mirror reflection in daylight. They and ε are means over polarisations. The film is free-standing and has that mean ε, and the sunlight is AM1.5G. The sphere is far smaller than the wavelength, and a value for a range is a mean over photon energy. The dip is the lowest clear local minimum from 390 to 750 nm, and its place is only rough.", "These are the figures of the magnetic order that is given, and can change much with that order. The plasma energy and colour can be far off if the moments are false.", "The lowest plasmon is taken as the first energy at which ε₁ rises through zero with an ε₂ under 2, or under 5 if that zero is sharp. The strongest peak of energy loss can lie far higher. Over 8 eV ε₁ often grazes zero, so the plasmon can be many eV wide, and another zero could have counted. Its energy hasn't been tested against measurement.", "The remaining notes are on the crystal's structure and ground state.", "r²SCAN can give a metal moments that are too large, or that the real one lacks, and can choose the wrong order."], "values": {"unscreened_plasma_energy_of_free_electrons_eV": 2.74, "lowest_plasmon_eV": 16.53, "interband_onset_eV": null, "reflectance_percent": {"450 nm": 51, "550 nm": 54, "633 nm": 54, "650 nm": 54}, "permittivity_at_633_nm": {"ε1": 1.5, "ε2": 22}, "dip_in_reflectance": {"wavelength_nm": 420, "reflectance_percent": 46}, "interband_ε2": {"0.5 eV": 50, "0.75 eV": 42, "1 eV": 36, "1.25 eV": 28, "1.5 eV": 28, "2 eV": 21, "3 eV": 14, "5 eV": 7.1}, "colour_CIELAB": {"L*": 78, "a*": -1, "b*": 3, "C*": 4}, "sunlight_absorbed_by_an_opaque_piece_percent": 44, "daylight_through_a_10_nm_film_percent": 23, "absorption_of_a_small_sphere_in_water_um2_per_um3": {"400 to 700 nm": 15, "700 to 1350 nm": 4.7}, "mean_interband_ε2_from_800_to_2500_nm": 36}, "structure": {"cell": {"a": 5.269}, "sites": [["Ti", "6c", 0.25, 0, 0.5], ["Sn", "2a", 0, 0, 0]], "relaxed_in": "r²SCAN", "starting_structure": "a calculated one from the Alexandria database"}, "ground_state": {"method": "r²SCAN", "program": "dft", "energy_above_hull_meV_per_atom": 0, "magnetic_order": "ferromagnetic"}, "notes_on_the_results": {"notes": ["The mean ε₁ first rises through zero at 0.34 eV, but with an ε₂ of 59 that is too damped to count as a plasmon. The lowest zero that is sharp, or has little loss, is the plasmon at 16.53 eV.", "Up to 8 eV, the mean ε₂ of the transitions between bands has local peaks of 49 at 0.5 eV and 10 at 6.1 eV. It is already over 1 at 0.3 eV, the lowest energy that is looked at, so no onset is given. A clear window, in which it stays under 1 just above the plasmon, is looked for only where the plasmon lies under 5 eV.", "The absorption of a small sphere of it in water has no strong, clear peak between 0.5 and 5 eV, but rises to 51 μm² per μm³ by 5 eV. The sphere's plasmon needs ε₁ near −3.5 and a small ε₂."]}, "run_times": {"this_property": ["r²SCAN single point with independent-particle optics (8 atoms, 864 k-points, 128 bands, k·p interpolation between the k-points, spin-polarised): 3.1 min on 4 vCPUs (Intel Xeon)."]}}